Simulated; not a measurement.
{"formula": "Rb2Hf(PO4)2", "space_group": "P-3", "property": "band gap", "method": {"name": "HSE06, without phonons or spin–orbit coupling, but for the values that name the coupling", "program": "dft"}, "notes": ["The change that spin–orbit coupling makes to the gap is from HSE06 made self-consistent with it."], "structure": {"cell": {"a": 5.274, "c": 9.238}, "sites": [["Rb", "2d", "1/3", "2/3", 0.3464], ["Hf", "1a", 0, 0, 0], ["P", "2d", "1/3", "2/3", 0.8128], ["O", "2d", "1/3", "2/3", 0.6491], ["O", "6g", 0.1098, 0.3594, 0.8705]], "relaxed_in": "r²SCAN", "starting_structure": "a guess, made by putting other elements into another crystal's structure, and relaxing or resizing it with learned potentials"}, "values": {"band_gap_eV": 6.56, "gap_type": "indirect, but nearly direct", "valence_top_at": "A", "conduction_bottom_at": "Γ", "least_direct_gap_eV": 6.59, "least_direct_gap_at": "Γ", "band_gap_with_spin_orbit_eV": 6.56, "least_direct_gap_with_spin_orbit_eV": 6.58}, "ground_state": {"method": "r²SCAN", "program": "dft", "energy_above_hull_meV_per_atom": 0, "band_gap_eV": 5.56, "band_gap_with_spin_orbit_eV": 5.56, "magnetic_order": "none"}, "notes_on_the_results": {"on_the_method": {"known_error": "In our tests on 19 crystals other than halides to which it gave over 6 eV, HSE06 missed the measured gap, mostly an edge of absorption, by 0.65 eV on average, and was usually too narrow."}}, "run_times": {"this_property": ["HSE06 single point (13 atoms, 32 k-points): 20 s on 16 vCPUs (Intel Xeon).", "HSE06+SOC single point (13 atoms, 32 k-points): 54 s on 16 vCPUs (Intel Xeon).", "Together these used 20 vCPU-minutes."]}}